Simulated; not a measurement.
{"formula": "Sc2ZrGa4", "space_group": "Immm", "property": "Bader charges", "method": {"name": "r²SCAN, with Bader's analysis of the density", "program": "our DFT code", "known_error": "In our tests on over 100 crystals, our DFT code's and VASP's mean charges of an element differed by 0.01 e in the median, and by about 0.3 e at most, in perchlorates, where our DFT code's match a calculation with all the electrons."}, "notes": ["Sites are numbered by element in the order of the structure's list, and are given only where an element's atoms differ by 0.05 e or more.", "A Bader charge is not an oxidation state: in a salt it's usually smaller, and in an alloy it also counts how the atoms share the space.", "Our own script averages the atoms' charges, and gives any maximum of the density on a bond between two like atoms of a non-metal or metalloid to those atoms.", "Electrons between the atoms, as in an electride, count as an atom's unless the density has a maximum there."], "caution": "The crystal's structure or ground state is in some doubt; see the notes after the results.", "values": {"mean_charges_e": {"Sc": 1.46, "Zr": 1.45, "Ga": -1.09}, "charges_of_unlike_sites_e": {"Ga1": -1.28, "Ga2": -0.9}, "mean_basin_volumes_Å3": {"Sc": 12.6, "Zr": 16.6, "Ga": 22.6}}, "structure": {"cell": {"a": 3.825, "b": 3.96, "c": 17.481}, "sites": [["Sc", "4i", 0, 0, 0.3122], ["Zr", "2b", 0, 0.5, 0.5], ["Ga", "4i", 0, 0, 0.148], ["Ga", "4j", 0.5, 0, 0.4329]], "relaxed_in": "r²SCAN", "starting_structure": "a calculated one from the Alexandria database"}, "ground_state": {"method": "r²SCAN", "program": "our DFT code", "energy_above_hull_meV_per_atom": 44, "magnetic_order": "antiferromagnetic", "kind_of_order_is_decided_in_this_method": false}, "notes_on_the_results": {"notes": ["The remaining notes are on the crystal's structure and ground state.", "The magnetic order is undecided, since the lowest states are too close to rank with confidence. DFT often gives a metal weak moments that the real one lacks, so this one's may not be real."]}, "run_times": {"this_property": ["Our DFT code, r²SCAN single point with Bader charges (14 atoms, 360 k-points, spin-polarised): 41 s on 16 vCPUs (AMD EPYC)."]}}